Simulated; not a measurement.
{"formula": "TiIr2Zn", "space_group": "Fm-3m", "property": "relaxed structure and formation energy", "method": {"name": "r²SCAN", "program": "our DFT code", "known_error": "On alloys and other crystals with few anions or none in our tests, it missed measured formation enthalpies by 0.05 eV per atom and volumes by 1.5% on average. Its competing phases and elements may have used one too. Put on one zero, their energies agreed within 0.13 meV per atom in nine of ten, but about one magnetic run in fifty ended in another state."}, "notes": ["A learned potential took the relaxation's first steps, and DFT finished it. No distortion of lower symmetry was looked for, except any that an order of spins or orbitals brings, so the crystal may be unstable against one.", "The values with spin–orbit coupling rest on a further run, with no atom moved. All the others leave it out. In our tests on six compounds, our DFT code and VASP differed by 0.01 eV per atom on average in the coupling's effect on the formation energy.", "The hull is built from a list of measured and predicted phases of these elements, in the same method. Most of those were relaxed by a learned potential and then loosely by DFT, which in a few left the potential's cell as it was.", "In our tests the cohesive energies of 22 transition metals missed by 0.4 eV per atom on average, and a compound carries its elements' errors in proportion.", "The states at the Fermi level are averaged over about 0.1 eV.", "The formation energy is relative to ω-Ti (lower in r²SCAN than its usual form), fcc Ir and hcp Zn.", "Our list of phases has no other structure of this formula, so none was compared.", "The relaxed crystal is itself among the listed phases, one from the Materials Project."], "values": {"formation_energy_eV_per_atom": -0.801, "energy_above_hull_meV_per_atom": 0, "cohesive_energy_eV_per_atom": 5.9, "band_gap_eV": 0.0, "states_at_fermi_level_per_eV_per_atom": 0.08, "unenhanced_sommerfeld_coefficient_mJ_per_K2_per_mol_of_atoms": 0.18, "density_g_per_cm3": 14.7, "volume_Å3_per_atom": 14.05, "magnetic_order": "none", "formation_energy_with_spin_orbit_eV_per_atom": -0.78, "band_gap_with_spin_orbit_eV": 0.0, "states_at_fermi_level_with_spin_orbit_per_eV_per_atom": 0.08, "dimensions_of_bonding": 3, "is_polar": false, "nearest_neighbours_Å": {"Ir–Zn": 2.63, "Ti–Ir": 2.63}, "neighbours": {"Ti": "8 Ir at 2.63 Å and 6 Zn at 3.04 Å", "Ir": "4 Ti at 2.63 Å, 4 Zn at 2.63 Å and 6 Ir at 3.04 Å", "Zn": "8 Ir at 2.63 Å and 6 Ti at 3.04 Å"}, "lowest_mixture_of_other_formulas": [{"formula": "Ti3Ir5", "space_group": "Cmmm", "share_of_atoms": 0.444, "formation_energy_eV_per_atom": -0.89, "structure_is_from": "Alexandria"}, {"formula": "Ir4Zn9", "space_group": "I4/mmm", "share_of_atoms": 0.361, "formation_energy_eV_per_atom": -0.305, "structure_is_from": "our own calculations"}, {"formula": "Ti3Ir4", "space_group": "P-1", "share_of_atoms": 0.194, "formation_energy_eV_per_atom": -0.93, "structure_is_by_analogy": true}], "energy_above_that_mixture_meV_per_atom": -114}, "structure": {"cell": {"a": 6.081}, "sites": [["Ti", "4a", 0, 0, 0], ["Ir", "8c", 0.25, 0.25, 0.25], ["Zn", "4b", 0.5, 0.5, 0.5]], "relaxed_in": "r²SCAN", "before_relaxation": {"source": "a calculated one from the Open Quantum Materials Database", "space_group": "Fm-3m", "cell": {"a": 6.122}, "sites": [["Ti", "4a", 0, 0, 0], ["Ir", "8c", 0.25, 0.25, 0.25], ["Zn", "4b", 0.5, 0.5, 0.5]]}}, "notes_on_the_results": {"notes": ["No lower state came from starting with parallel spins.", "It has no gap, as the valence and conduction bands overlap, by at least 0.41 eV.", "With spin–orbit coupling it has no gap, as the valence and conduction bands overlap by at least 0.34 eV. Without it there is none, as they overlap by at least 0.41 eV. The two overlaps come from different k-points, so a change in them needn't all be the coupling's."]}, "run_times": {"relaxation_and_ground_state": ["The learned potential PET-MAD, first guess at the structure, which DFT may not use (4 atoms): 13 s on 4 vCPUs (AMD EPYC).", "Our DFT code, r²SCAN single point, 4 runs (4 atoms): from 4 s (8×8×8 k-mesh, light settings) to 10 s (8×8×8 k-mesh, spin-polarised, light settings) on 4 vCPUs (AMD EPYC), summing to 28 s.", "Our DFT code, r²SCAN relaxation, 2 runs (4 atoms): 10 s (9×9×9 k-mesh, 4 steps) and 10 s (16×16×16 k-mesh, 2 steps) on 4 vCPUs (AMD EPYC).", "Our DFT code, r²SCAN single point with band energies, 3 runs (4 atoms, 9×9×9 k-mesh): from 6 s (bands at 5 k-points) to 10 s (bands at 413 k-points) on 4 vCPUs (AMD EPYC), summing to 23 s.", "Our DFT code, r²SCAN single point with density of states (4 atoms, 14×14×14 k-mesh): 10 s on 4 vCPUs (AMD EPYC).", "Our DFT code, r²SCAN+SOC single point with density of states (4 atoms, 14×14×14 k-mesh): 11 s on 16 vCPUs (AMD EPYC).", "Our DFT code, r²SCAN+SOC single point with band energies (4 atoms, 14×14×14 k-mesh, bands at 9 k-points): 15 s on 4 vCPUs (AMD EPYC).", "Together these used 10 vCPU-minutes."]}}